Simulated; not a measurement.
{"formula": "Li2ZrF6", "space_group": "P-31m", "property": "the electronic and static permittivities, Born charges and optical vibrations at Γ", "method": {"name": "the dielectric response, starting from the crystal as relaxed in r²SCAN", "program": "our DFT code", "run_in": "r²SCAN", "as_run": ["Our DFT code calculated the response to a field and the vibrations at Γ by perturbation theory in r²SCAN, for the relaxed crystal."], "by_quantity": ["birefringence: r²SCAN, of the electrons alone, at long wavelengths; in size", "refractive index: r²SCAN, of the electrons alone, at long wavelengths"], "in_general": "Perturbation theory gives the electronic permittivity and, except in most magnets, the Born charges. Where it can't take the ground state's functional, another stands in. Harmonic vibrations give the ions' part. Against measurements, r²SCAN's electronic permittivity was typically 5% off (HSE06's 2%), at worst 31% high or 66% low, and the top frequency 3%. Across 120 crystals, r²SCAN's static permittivity was typically 4% off below 20, and 21% above. Our DFT code gives the electrons' response and force constants. A repeat uses VASP. Our own scripts take slopes where runs give only forces or Berry phases, impose symmetry and sum rules, find the modes, and apply Gonze and Lee's formulas."}, "notes": ["Our DFT code calculated the response to a field and the vibrations at Γ by perturbation theory in r²SCAN, for the relaxed crystal."], "structure": {"cell": {"a": 4.951, "c": 4.642}, "sites": [["Li", "2c", "1/3", "2/3", 0], ["Zr", "1b", 0, 0, 0.5], ["F", "6k", 0.3304, 0, 0.2431]], "relaxed_in": "r²SCAN", "starting_structure": "a measured one from the Crystallography Open Database"}, "values": {"electronic_permittivity": 2.27, "static_permittivity": 9.1, "refractive_index": 1.506, "birefringence": 0.009, "lowest_optical_vibration_at_Γ_in_cm⁻¹": 165, "highest_vibration_at_Γ_without_the_longitudinal_shift_in_cm⁻¹": 579, "highest_vibration_at_Γ_with_the_longitudinal_shift_in_cm⁻¹": 634}, "notes_on_the_results": {"notes": ["Electronic permittivity ε∞, with the ions held: 2.26 in the plane of a and b and 2.28 along c, with a mean of 2.27. Well below the gap and above the vibrations, the mean gives a refractive index of 1.506, and the birefringence is 0.009, with the higher index for a field along c.", "Born charges in e, as means over directions: Li +1.19, Zr +4.57, F −1.16 (principal values −1.94, −0.79 and −0.75).", "Static permittivity, with the ions free and the cell held: 8.33 in the plane of a and b and 10.5 along c, with a mean of 9.06. Of the 6.79 that the ions add to the mean, 1.83 comes from the vibration at 320 cm⁻¹ (kinetic energy 91% Li), 1.47 from that at 165 cm⁻¹ (69% F and 29% Zr) and 1.42 from that at 175 cm⁻¹ (76% F and 24% Zr). The polar vibrations' mean frequency, weighted by what each adds and taken over inverse squares, is 225 cm⁻¹.", "Optical vibrations at Γ, without the longitudinal shift, in cm⁻¹: 165*, 169 (×2), 175* (×2), 209, 240* (×2), 249 (×2), 270, 285, 298, 320* (×2), 342*, 390 (×2), 450* (×2), 482 (×2), 494*, 579. Those marked * are infrared-active. The lowest one's kinetic energy is 69% F and 29% Zr, and the highest one's 100% F. With the field that a long polar wave brings, the highest frequency in any direction is 634 cm⁻¹, and that vibration's kinetic energy is 59% F, 24% Zr and 18% Li."]}, "run_times": {"this_calculation": ["Our DFT code, r²SCAN DFPT Γ-point phonons, permittivity and Born charges with their ground state (9 atoms, 5×5×5 k-mesh, further k-points of its own for the field's response): 10 s on 16 vCPUs (AMD EPYC)."]}}